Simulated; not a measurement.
{"formula": "Ho2ZnS4", "space_group": "Pnma", "property": "infrared spectrum", "method": {"name": "r²SCAN, from the harmonic vibrations at Γ and the Born charges", "program": "our DFT code", "known_error": "In our tests of r²SCAN on 200 measured infrared and Raman lines of 41 crystals, half of the frequencies were within 1.6% and nine in ten within 7%, soft ones worst, but no intensity was compared with a measurement; none of those tests used our PAW files with 4f in the core."}, "notes": ["By symmetry, the optical modes are 11Ag + 7B1g + 11B2g + 7B3g, seen in Raman spectra alone; 13B1u + 9B2u + 13B3u, seen in infrared spectra alone; and 10Au, seen in neither.", "Only a few kinds of bond are examined in naming a mode's motion, so it may also stretch others.", "The lines are at their harmonic, transverse frequencies. Stability away from Γ wasn't calculated. Intensities are areas, averaged over directions and for a mole of the formula as it's written. A relative one has the largest as 100, and is null where symmetry forbids the line. Brackets give the direction of the field that is absorbed. Only the main shares of the kinetic energy are given.", "The remaining notes are on the crystal's structure and ground state.", "Ho is calculated as trivalent, with its 4f electrons held in the core, so their moment and levels are left out. Its PAW file is pslibrary's, regenerated with an added f projector that was set by agreement with VASP.", "The gap in r²SCAN is usually too narrow, but the 4f levels that are left out, above all Pr's and Tb's, can really lie inside a wide gap, and make the real one narrower still."], "caution": "Some of these results are doubtful; see the notes after them.", "structure": {"cell": {"a": 13.429, "b": 7.833, "c": 6.285}, "sites": [["Ho", "4a", 0, 0, 0], ["Ho", "4c", 0.2339, 0.25, 0.4948], ["Zn", "4c", 0.4082, 0.25, 0.9113], ["S", "4c", 0.0696, 0.25, 0.7427], ["S", "4c", 0.4098, 0.25, 0.2741], ["S", "8d", 0.1681, 0.5143, 0.2448]], "relaxed_in": "r²SCAN", "starting_structure": "a calculated one from the Materials Project"}, "values": {"infrared_active_lines": 35, "strongest_line_cm-1": 202, "its_intensity_km_per_mol": 651, "total_intensity_km_per_mol": 3065, "highest_polar_longitudinal_frequency_cm-1": 368, "lines": [{"frequency_cm-1": 39, "symmetry": "Au", "relative_intensity": null, "raman_active": false, "kinetic_energy": "Ho 79%, S 18%"}, {"frequency_cm-1": 48, "symmetry": "B3g", "relative_intensity": null, "raman_active": true, "kinetic_energy": "Ho 79%"}, {"frequency_cm-1": 51, "symmetry": "B3u (∥ a)", "relative_intensity": 0, "raman_active": false, "kinetic_energy": "Ho 69%, S 18%"}, {"frequency_cm-1": 53, "symmetry": "B2u (∥ b)", "relative_intensity": 0, "raman_active": false, "kinetic_energy": "Ho 81%"}, {"frequency_cm-1": 56, "symmetry": "Ag", "relative_intensity": null, "raman_active": true, "kinetic_energy": "Ho 86%"}, {"frequency_cm-1": 58, "symmetry": "Au", "relative_intensity": null, "raman_active": false, "kinetic_energy": "Ho 65%, S 18%, Zn 17%"}, {"frequency_cm-1": 64, "symmetry": "B2u (∥ b)", "relative_intensity": 0, "raman_active": false, "kinetic_energy": "Ho 82%"}, {"frequency_cm-1": 64, "symmetry": "Au", "relative_intensity": null, "raman_active": false, "kinetic_energy": "Ho 86%"}, {"frequency_cm-1": 70, "symmetry": "B1u (∥ c)", "relative_intensity": 1, "raman_active": false, "kinetic_energy": "Ho 86%"}, {"frequency_cm-1": 74, "symmetry": "B1u (∥ c)", "relative_intensity": 0, "raman_active": false, "kinetic_energy": "Ho 56%, Zn 30%"}, {"frequency_cm-1": 75, "symmetry": "B2g", "relative_intensity": null, "raman_active": true, "kinetic_energy": "Zn 45%, Ho 41%"}, {"frequency_cm-1": 76, "symmetry": "Ag", "relative_intensity": null, "raman_active": true, "kinetic_energy": "Zn 43%, Ho 40%, S 17%"}, {"frequency_cm-1": 78, "symmetry": "B2u (∥ b)", "relative_intensity": 2, "raman_active": false, "kinetic_energy": "Ho 80%"}, {"frequency_cm-1": 78, "symmetry": "Au", "relative_intensity": null, "raman_active": false, "kinetic_energy": "Ho 50%, Zn 38%"}, {"frequency_cm-1": 78, "symmetry": "B1g", "relative_intensity": null, "raman_active": true, "kinetic_energy": "Zn 57%, Ho 27%, S 16%"}, {"frequency_cm-1": 83, "symmetry": "B3u (∥ a)", "relative_intensity": 1, "raman_active": false, "kinetic_energy": "Ho 64%, Zn 26%"}, {"frequency_cm-1": 87, "symmetry": "B1u (∥ c)", "relative_intensity": 0, "raman_active": false, "kinetic_energy": "Ho 80%"}, {"frequency_cm-1": 88, "symmetry": "B3u (∥ a)", "relative_intensity": 0, "raman_active": false, "kinetic_energy": "Ho 45%, Zn 42%"}, {"frequency_cm-1": 97, "symmetry": "B1u (∥ c)", "relative_intensity": 0, "raman_active": false, "kinetic_energy": "Ho 48%, Zn 33%, S 19%"}, {"frequency_cm-1": 100, "symmetry": "B3g", "relative_intensity": null, "raman_active": true, "kinetic_energy": "Zn 67%, S 20%"}, {"frequency_cm-1": 101, "symmetry": "B2g", "relative_intensity": null, "raman_active": true, "kinetic_energy": "Ho 54%, Zn 25%, S 21%"}, {"frequency_cm-1": 105, "symmetry": "Ag", "relative_intensity": null, "raman_active": true, "kinetic_energy": "Ho 45%, Zn 37%, S 18%"}, {"frequency_cm-1": 111, "symmetry": "B2u (∥ b)", "relative_intensity": 5, "raman_active": false, "kinetic_energy": "Ho 48%, Zn 39%"}, {"frequency_cm-1": 121, "symmetry": "B2g", "relative_intensity": null, "raman_active": true, "kinetic_energy": "Ho 66%, Zn 22%"}, {"frequency_cm-1": 126, "symmetry": "B1g", "relative_intensity": null, "raman_active": true, "kinetic_energy": "Ho 69%, Zn 16%, S 15%"}, {"frequency_cm-1": 140, "symmetry": "Ag", "relative_intensity": null, "raman_active": true, "kinetic_energy": "Zn 56%, S 27%, Ho 18%", "motion": "shifts ZnS₄ groups"}, {"frequency_cm-1": 142, "symmetry": "B3u (∥ a)", "relative_intensity": 13, "raman_active": false, "kinetic_energy": "Ho 89%"}, {"frequency_cm-1": 145, "symmetry": "B3u (∥ a)", "relative_intensity": 8, "raman_active": false, "kinetic_energy": "Ho 81%"}, {"frequency_cm-1": 146, "symmetry": "Au", "relative_intensity": null, "raman_active": false, "kinetic_energy": "Ho 80%"}, {"frequency_cm-1": 147, "symmetry": "B2g", "relative_intensity": null, "raman_active": true, "kinetic_energy": "Zn 53%, Ho 25%, S 22%", "motion": "shifts ZnS₄ groups"}, {"frequency_cm-1": 153, "symmetry": "B1u (∥ c)", "relative_intensity": 10, "raman_active": false, "kinetic_energy": "Ho 54%, Zn 31%"}, {"frequency_cm-1": 163, "symmetry": "B1u (∥ c)", "relative_intensity": 5, "raman_active": false, "kinetic_energy": "Ho 73%, S 16%"}, {"frequency_cm-1": 176, "symmetry": "B3u (∥ a)", "relative_intensity": 1, "raman_active": false, "kinetic_energy": "Ho 53%, Zn 31%, S 16%"}, {"frequency_cm-1": 190, "symmetry": "B3g", "relative_intensity": null, "raman_active": true, "kinetic_energy": "S 95%", "motion": "turns ZnS₄ groups"}, {"frequency_cm-1": 192, "symmetry": "B2u (∥ b)", "relative_intensity": 36, "raman_active": false, "kinetic_energy": "S 87%", "motion": "turns ZnS₄ groups"}, {"frequency_cm-1": 194, "symmetry": "Au", "relative_intensity": null, "raman_active": false, "kinetic_energy": "S 87%", "motion": "turns ZnS₄ groups"}, {"frequency_cm-1": 198, "symmetry": "B2u (∥ b)", "relative_intensity": 87, "raman_active": false, "kinetic_energy": "S 76%, Ho 19%", "motion": "stretches Ho–S"}, {"frequency_cm-1": 202, "symmetry": "B3u (∥ a)", "relative_intensity": 100, "raman_active": false, "kinetic_energy": "S 67%, Zn 18%, Ho 15%", "motion": "stretches Ho–S"}, {"frequency_cm-1": 205, "symmetry": "Au", "relative_intensity": null, "raman_active": false, "kinetic_energy": "S 77%, Ho 17%", "motion": "stretches Ho–S"}, {"frequency_cm-1": 205, "symmetry": "B1g", "relative_intensity": null, "raman_active": true, "kinetic_energy": "S 98%", "motion": "turns ZnS₄ groups"}, {"frequency_cm-1": 208, "symmetry": "Ag", "relative_intensity": null, "raman_active": true, "kinetic_energy": "S 81%", "motion": "bends ZnS₄ groups"}, {"frequency_cm-1": 217, "symmetry": "B2g", "relative_intensity": null, "raman_active": true, "kinetic_energy": "S 94%", "motion": "turns ZnS₄ groups"}, {"frequency_cm-1": 217, "symmetry": "Ag", "relative_intensity": null, "raman_active": true, "kinetic_energy": "S 89%", "motion": "turns ZnS₄ groups"}, {"frequency_cm-1": 218, "symmetry": "B1u (∥ c)", "relative_intensity": 8, "raman_active": false, "kinetic_energy": "S 87%", "motion": "stretches Ho–S"}, {"frequency_cm-1": 219, "symmetry": "Au", "relative_intensity": null, "raman_active": false, "kinetic_energy": "S 84%"}, {"frequency_cm-1": 219, "symmetry": "B3g", "relative_intensity": null, "raman_active": true, "kinetic_energy": "S 100%", "motion": "bends ZnS₄ groups"}, {"frequency_cm-1": 219, "symmetry": "B1g", "relative_intensity": null, "raman_active": true, "kinetic_energy": "S 91%", "motion": "bends ZnS₄ groups"}, {"frequency_cm-1": 220, "symmetry": "B1u (∥ c)", "relative_intensity": 76, "raman_active": false, "kinetic_energy": "S 71%, Zn 24%", "motion": "stretches Ho–S"}, {"frequency_cm-1": 221, "symmetry": "B3u (∥ a)", "relative_intensity": 7, "raman_active": false, "kinetic_energy": "S 87%", "motion": "bends ZnS₄ groups"}, {"frequency_cm-1": 222, "symmetry": "B1u (∥ c)", "relative_intensity": 0, "raman_active": false, "kinetic_energy": "S 83%", "motion": "stretches Zn–S antisymmetrically"}, {"frequency_cm-1": 223, "symmetry": "B2g", "relative_intensity": null, "raman_active": true, "kinetic_energy": "S 85%, Zn 15%"}, {"frequency_cm-1": 228, "symmetry": "B2u (∥ b)", "relative_intensity": 1, "raman_active": false, "kinetic_energy": "S 86%"}, {"frequency_cm-1": 228, "symmetry": "B1g", "relative_intensity": null, "raman_active": true, "kinetic_energy": "S 91%", "motion": "turns ZnS₄ groups"}, {"frequency_cm-1": 229, "symmetry": "B3u (∥ a)", "relative_intensity": 0, "raman_active": false, "kinetic_energy": "S 87%", "motion": "stretches Ho–S"}, {"frequency_cm-1": 232, "symmetry": "B2u (∥ b)", "relative_intensity": 0, "raman_active": false, "kinetic_energy": "S 91%", "motion": "turns ZnS₄ groups"}, {"frequency_cm-1": 233, "symmetry": "Au", "relative_intensity": null, "raman_active": false, "kinetic_energy": "S 93%", "motion": "turns ZnS₄ groups"}, {"frequency_cm-1": 234, "symmetry": "B3g", "relative_intensity": null, "raman_active": true, "kinetic_energy": "S 85%"}, {"frequency_cm-1": 239, "symmetry": "B1u (∥ c)", "relative_intensity": 8, "raman_active": false, "kinetic_energy": "S 84%", "motion": "bends ZnS₄ groups"}, {"frequency_cm-1": 240, "symmetry": "Ag", "relative_intensity": null, "raman_active": true, "kinetic_energy": "S 77%, Zn 23%"}, {"frequency_cm-1": 246, "symmetry": "B3u (∥ a)", "relative_intensity": 0, "raman_active": false, "kinetic_energy": "S 79%, Zn 20%"}, {"frequency_cm-1": 247, "symmetry": "Ag", "relative_intensity": null, "raman_active": true, "kinetic_energy": "S 96%", "motion": "bends ZnS₄ groups"}, {"frequency_cm-1": 253, "symmetry": "B3g", "relative_intensity": null, "raman_active": true, "kinetic_energy": "S 90%", "motion": "stretches Ho–S"}, {"frequency_cm-1": 256, "symmetry": "B2g", "relative_intensity": null, "raman_active": true, "kinetic_energy": "S 81%, Zn 19%"}, {"frequency_cm-1": 268, "symmetry": "B1g", "relative_intensity": null, "raman_active": true, "kinetic_energy": "S 93%", "motion": "stretches Ho–S"}, {"frequency_cm-1": 269, "symmetry": "B2g", "relative_intensity": null, "raman_active": true, "kinetic_energy": "S 88%", "motion": "stretches Ho–S"}, {"frequency_cm-1": 275, "symmetry": "B2u (∥ b)", "relative_intensity": 33, "raman_active": false, "kinetic_energy": "S 88%", "motion": "stretches Ho–S"}, {"frequency_cm-1": 288, "symmetry": "Au", "relative_intensity": null, "raman_active": false, "kinetic_energy": "S 89%", "motion": "stretches Ho–S"}, {"frequency_cm-1": 290, "symmetry": "Ag", "relative_intensity": null, "raman_active": true, "kinetic_energy": "S 94%", "motion": "stretches Ho–S"}, {"frequency_cm-1": 291, "symmetry": "B3g", "relative_intensity": null, "raman_active": true, "kinetic_energy": "S 98%", "motion": "stretches Ho–S"}, {"frequency_cm-1": 293, "symmetry": "B1g", "relative_intensity": null, "raman_active": true, "kinetic_energy": "S 95%", "motion": "stretches Ho–S"}, {"frequency_cm-1": 300, "symmetry": "B2g", "relative_intensity": null, "raman_active": true, "kinetic_energy": "S 95%", "motion": "stretches Ho–S"}, {"frequency_cm-1": 308, "symmetry": "B1u (∥ c)", "relative_intensity": 28, "raman_active": false, "kinetic_energy": "S 95%", "motion": "stretches Zn–S symmetrically"}, {"frequency_cm-1": 313, "symmetry": "B3u (∥ a)", "relative_intensity": 14, "raman_active": false, "kinetic_energy": "S 95%", "motion": "stretches Ho–S"}, {"frequency_cm-1": 326, "symmetry": "B3u (∥ a)", "relative_intensity": 6, "raman_active": false, "kinetic_energy": "S 94%", "motion": "stretches Zn–S"}, {"frequency_cm-1": 326, "symmetry": "Ag", "relative_intensity": null, "raman_active": true, "kinetic_energy": "S 99%", "motion": "stretches Zn–S"}, {"frequency_cm-1": 331, "symmetry": "B2g", "relative_intensity": null, "raman_active": true, "kinetic_energy": "S 96%", "motion": "stretches Zn–S"}, {"frequency_cm-1": 337, "symmetry": "B1u (∥ c)", "relative_intensity": 3, "raman_active": false, "kinetic_energy": "S 86%", "motion": "stretches Ho–S"}, {"frequency_cm-1": 345, "symmetry": "B1u (∥ c)", "relative_intensity": 12, "raman_active": false, "kinetic_energy": "S 87%", "motion": "stretches Zn–S antisymmetrically"}, {"frequency_cm-1": 346, "symmetry": "B3u (∥ a)", "relative_intensity": 2, "raman_active": false, "kinetic_energy": "S 89%", "motion": "stretches Zn–S antisymmetrically"}, {"frequency_cm-1": 359, "symmetry": "Ag", "relative_intensity": null, "raman_active": true, "kinetic_energy": "S 91%", "motion": "stretches Zn–S antisymmetrically"}, {"frequency_cm-1": 369, "symmetry": "B2g", "relative_intensity": null, "raman_active": true, "kinetic_energy": "S 93%", "motion": "stretches Ho–S"}]}, "ground_state": {"method": "r²SCAN", "program": "our DFT code", "energy_above_hull_meV_per_atom": 16, "magnetic_order_without_4f_moments": "none"}, "notes_on_the_results": {"notes": ["The second strongest line, at 198 cm⁻¹, is 87% as strong as the strongest, so a small error could make them change places.", "The Born charges, as means over directions and each element's atoms, are 3.98 for Ho, 1.88 for Zn and −2.46 for S. A line's dipole needn't follow from the mean Born charges, since their principal values run from 3.18 to 4.76 for Ho and from −3.34 to −1.80 for S.", "The remaining notes are on the crystal's structure and ground state.", "Learned potentials relaxed some other structures of this formula and put them higher, and DFT didn't calculate them, so one may still be lower."]}, "run_times": {"this_property": ["Our DFT code, r²SCAN DFPT Γ-point phonons, permittivity and Born charges with their ground state (28 atoms, 24 k-points, 192-point k-mesh for the field's response in a reduced basis): 23 min on 16 vCPUs (AMD EPYC)."]}}